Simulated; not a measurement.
{"formula": "BaGeRuO6", "space_group": "P312", "property": "magnetic ground state among collinear orders", "method": {"name": "r²SCAN", "program": "dft", "known_error": "On insulators without a U in our tests, it told rightly whether a magnet has a net moment or is an antiferromagnet in 124 of 135, missed measured ordered moments by 0.4 μB on average, and gave an order to 9 of 22 that really have none. Its competing phases and elements may have used any of our builds. Put on one zero, their energies agreed within 0.13 meV per atom in nine of ten, but about one magnetic run in fifty ended in another state."}, "notes": ["The moments are spins alone, and a site's is that within a sphere whose radius is about 0.4 of its atom's shortest bond. That holds only a third to three quarters of a 4d or 5d ion's spin."], "caution": "Some of these results are doubtful; see the notes after them.", "values": {"magnetic_order": "antiferromagnetic", "kind_of_order_is_decided_in_this_method": true, "net_moment_μB_per_formula_unit": 0.0, "site_moments_μB": {"Ru": [0.95, -0.95], "O": [0.12, -0.12, 0.08, -0.08, 0.01, -0.01]}, "list_of_orders_from_another_structure_or_filling": [{"order": "parallel spins", "energy_meV_per_magnetic_atom": 0}, {"order": "spins opposed in none of the Ru–Ru pairs at 5.10 Å and all at 5.76 Å", "energy_meV_per_magnetic_atom": 7.6}, {"order": "spins opposed in 2/3 of the Ru–Ru pairs at 5.10 Å and all at 5.76 Å", "energy_meV_per_magnetic_atom": 9.4}, {"order": "spins opposed in 1/3 of the Ru–Ru pairs at 5.10 Å and all at 5.76 Å", "energy_meV_per_magnetic_atom": 11.0}, {"order": "the ground state's order (spins opposed in 2/3 of the Ru–Ru pairs at 5.10 Å and none at 5.76 Å)", "energy_meV_per_magnetic_atom": 18.7}]}, "structure": {"cell": {"a": 5.11, "c": 5.733}, "sites": [["Ba", "1a", 0, 0, 0], ["Ge", "1d", "1/3", "2/3", 0.5], ["Ru", "1f", "2/3", "1/3", 0.5], ["O", "6l", 0.0019, 0.3973, 0.311]], "relaxed_in": "r²SCAN", "starting_structure": "a calculated one from the Alexandria database"}, "ground_state": {"method": "r²SCAN", "program": "dft", "energy_above_hull_meV_per_atom": 55}, "notes_on_the_results": {"notes": ["By their coarse meshes of k-points, the list's energies can be several meV off.", "The runs in the list of orders had another structure, spin state or filling of the orbitals than the ground state, so their energies don't measure the coupling of its spins.", "In a separate calculation of its elastic constants at 0 K, a strain lowered the structure's energy, so it came out mechanically unstable. These values are for it undistorted.", "Spins are opposed in 2/3 of the Ru–Ru pairs at 5.11 Å and in none at 5.73 Å. The spins form alternating (100) layers, 4.4 Å apart.", "This is the lowest state found from eight collinear starts. The list's distances and energies, per Ru, are from rougher runs with fewer k-points, on the structure to which parallel spins first relaxed. With the two compared states relaxed and with the full k-points, this state lies 11.8 meV per Ru below parallel spins. The list leaves out the state without moments, which lies at +237.", "Parallel spins gain 76 meV per Ru on leaving the crystal's symmetry, under which the electrons share a degenerate level's orbitals equally. That comes from filling some of those orbitals rather than others, together with the distortion, and mostly from the filling if the atoms hardly move. The comparison of the orders allows for it.", "In its magnetic order, a distortion strains the crystal by up to 2.9% and shifts atoms by up to 0.07 Å, which is averaged out in the structure that is given. Before that averaging, Ru has 6 O (2 at 1.85, 2 at 1.94 and 2 at 1.95 Å).", "Without a U, the gap in r²SCAN of a compound with moments on an open d shell can be several times too narrow.", "The ground state leaves out spin–orbit coupling, which is strong on Ru, and can change or remove the moments, and with them the order and any gap."]}}